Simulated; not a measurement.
{"formula": "SiP2S6", "space_group": "R3", "property": "refractive index and optical absorption", "method": {"name": "r²SCAN+rVV10 by independent particles, moved to HSE06's gap, without excitons, local fields, phonons or spin–orbit coupling", "program": "dft", "known_error": "In our tests on 54 crystals with direct gaps over 1.2 eV, it missed the refractive index measured below the gap by 3% on average, while Abbe numbers were about a quarter too high, and absorption near the edge was often only half the measured."}, "notes": ["Local fields would lower the index and the absorption most for light polarised perpendicular to its layers. In our tests on four layered semiconductors, that index less the one within the layers was 0.2 to 0.6 too high, so a large birefringence may be half the real one, and a small one many times too small or of the wrong sign.", "The onsets share the error of HSE06's gap. In our tests on 150 semiconductors to which it gave 1 to 4 eV, HSE06 missed the measured gap by 0.3 eV on average, and was up to about 1 eV too narrow in ionic ones.", "Coordinates of k are in the reciprocal axes of the conventional cell.", "The remaining notes are on the crystal's structure and ground state.", "The gap in r²SCAN+rVV10 is typically 20 to 30% too narrow, by our tests."], "values": {"refractive_index_at_long_wavelengths": 2.61, "electronic_permittivity": 6.8, "refractive_index_at_589_nm": 2.78, "refractive_index_at_589_nm_by_polarisation": {"across c": 2.95, "along c": 2.4}, "birefringence_at_long_wavelengths": 0.445, "birefringence_at_589_nm": 0.552, "abbe_number": 11, "onset_of_direct_absorption_at_1_per_μm_eV": 2.82, "onset_above_band_gap_eV": 0.26, "onset_of_direct_absorption_at_10_per_μm_eV": 3.21, "direct_absorption_at_589_nm_per_μm": 0, "efficiency_of_an_ideal_solar_cell_0.5_μm_thick_by_direct_absorption_percent": 5.8}, "structure": {"cell": {"a": 5.808, "c": 18.972}, "sites": [["Si", "3a", 0, 0, 0], ["P", "3a", 0, 0, 0.276], ["P", "3a", 0, 0, 0.3897], ["S", "9b", 0.0093, 0.3102, 0.0811], ["S", "9b", 0.0088, 0.6999, 0.9186]], "relaxed_in": "r²SCAN+rVV10", "starting_structure": "a calculated one from the Alexandria database"}, "ground_state": {"method": "r²SCAN+rVV10", "program": "dft", "energy_above_hull_meV_per_atom": 41, "magnetic_order": "none"}, "notes_on_the_results": {"notes": ["Every transition is moved up by 0.65 eV, which makes the least direct gap 2.81 eV, as in HSE06. The band gap in HSE06 is 2.56 eV, and without phonons nothing is absorbed between the two.", "The transition across r²SCAN+rVV10's least direct gap, at a point near k = (0.6, −0.29, 1.07), is weak: its Kane energy 2|p|²/m is 0.12 eV, as a mean over polarisations (0.11 across c and 0.12 along c). The first transition at that point whose mean Kane energy is 1 eV or more lies 2.04 eV higher.", "Up to 10 eV, the mean ε₂, smoothed by 0.1 eV, has peaks of 12 at 5.1 eV and 9.8 at 7.3 eV.", "Sunlight (AM1.5G) offers 5.5 mA/cm² above the band gap of 2.56 eV, of which a film 500 nm thick on a mirror, with no reflection at its front, absorbs 2.8 by direct transitions. With only the radiative loss of a perfect absorber with that gap, a film's efficiency would be 5.8%."]}, "run_times": {"this_property": ["HSE06 single point with band energies (9 atoms, 4×4×4 k-mesh, bands at 3 k-points): 20 s on 16 vCPUs (AMD EPYC).", "r²SCAN+rVV10 single point with independent-particle optics (9 atoms, 100 k-points, 61 bands, k·p interpolation between the k-points): 22 s on 4 vCPUs (AMD EPYC).", "r²SCAN+rVV10 single point with independent-particle optics (9 atoms, 100 k-points, 1 k-point for the optics, 16 empty bands): 22 s on 4 vCPUs (AMD EPYC).", "Together these used 8.3 vCPU-minutes."]}}